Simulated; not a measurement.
{"formula": "C15H8N2OS", "space_group": "P2_1", "property": "spin–orbit splittings at the band edges", "method": {"name": "r²SCAN with spin–orbit coupling", "program": "dft", "known_error": "In our tests on 11 semiconductors with no atom heavier than tellurium, r²SCAN's split-off energies were typically 5% under the measured ones (in Carrier and Wei, arXiv:cond-mat/0403409), while its gaps are usually too narrow, and its spin splittings have had only one test against measurement (Sakano et al., arXiv:1205.3005)."}, "notes": ["The bands, and so the gap, were made self-consistent with spin–orbit coupling, with no atom moved.", "Coordinates of k are in the reciprocal axes of the conventional cell."], "caution": "The crystal's structure or ground state is in some doubt; see the notes after the results.", "values": {"r²SCAN_gap_without_the_coupling_eV": 2.0, "r²SCAN_gap_with_the_coupling_eV": 2.0, "valence_top_at": "zone-boundary point k = (0, 0, 0.5)", "conduction_bottom_at": "zone-boundary point k = (0, 0.5, 0.5)", "valence_spin_splitting_meV": 0, "valence_spin_splitting_coefficient_α_eV_Å": "under 0.05", "conduction_spin_splitting_meV": 0}, "structure": {"cell": {"a": 11.718, "b": 3.727, "c": 13.977, "beta": 106.89}, "sites": [["C", "2a", 0.0986, 0, 0.3494], ["C", "2a", 0.1075, 0.0498, 0.4491], ["C", "2a", 0.14, 0.6111, 0.0411], ["C", "2a", 0.1435, 0.688, 0.8689], ["C", "2a", 0.1886, 0.1195, 0.3091], ["C", "2a", 0.2008, 0.5788, 0.9669], ["C", "2a", 0.2031, 0.6634, 0.7969], ["C", "2a", 0.2094, 0.2192, 0.5104], ["C", "2a", 0.2902, 0.2866, 0.3679], ["C", "2a", 0.3008, 0.3319, 0.4691], ["C", "2a", 0.3178, 0.4459, 0.9934], ["C", "2a", 0.3204, 0.5382, 0.8231], ["C", "2a", 0.3354, 0.4366, 0.6465], ["C", "2a", 0.3771, 0.4312, 0.9212], ["C", "2a", 0.3921, 0.5389, 0.7513], ["H", "2a", 0.022, 0.8612, 0.3013], ["H", "2a", 0.0389, 0.9565, 0.4809], ["H", "2a", 0.0537, 0.7942, 0.851], ["H", "2a", 0.1605, 0.7529, 0.7212], ["H", "2a", 0.1782, 0.0763, 0.2306], ["H", "2a", 0.3588, 0.3778, 0.3358], ["H", "2a", 0.3612, 0.3598, 0.0695], ["H", "2a", 0.4682, 0.3352, 0.9396], ["O", "2a", 0.4979, 0.6228, 0.7781], ["N", "2a", 0.091, 0.6425, 0.1015], ["N", "2a", 0.2312, 0.2855, 0.6105], ["S", "2a", 0.4171, 0.5106, 0.562]], "relaxed_in": "r²SCAN+rVV10", "starting_structure": "a measured one from the Crystallography Open Database"}, "ground_state": {"method": "r²SCAN+rVV10", "program": "dft", "energy_above_hull_meV_per_atom": 273, "magnetic_order": "none"}, "notes_on_the_results": {"notes": ["Without the coupling, neither edge is a threefold level that lies clear of the other bands, so no split-off energy is given.", "Spins at the valence edge: the band's two branches lie within 1 meV of each other. Near the zone-boundary point k = (0, 0, 0.5) they have no splitting that is linear in k, or one with a coefficient under 0.05 eV Å.", "Spins at the conduction edge: the band's two branches lie within 1 meV of each other. At the zone-boundary point k = (0, 0.5, 0.5) the level is fourfold, or nearly, so no one linear coefficient describes it.", "The remaining notes are on the crystal's structure and ground state.", "In our tests on crystals of molecules, so narrow a gap in r²SCAN+rVV10 was typically 25 to 40% narrower than HSE06's, which may itself be too narrow."]}, "run_times": {"this_property": ["r²SCAN single point, 2 runs (54 atoms): 16 s (72 k-points) and 33 s (18 k-points) on 16 vCPUs.", "r²SCAN single point with band energies, 2 runs (54 atoms, 18 k-points): 19 s (bands at 56 k-points) and 26 s (bands at 42 k-points) on 16 vCPUs.", "r²SCAN+SOC single point with band energies (54 atoms, 18 k-points, with a search for the band edges over many further k-points): 4.4 min on 16 vCPUs (Intel Xeon).", "Together these used 95 vCPU-minutes."]}}